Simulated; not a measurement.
{"step": "Al(CH3CH(CH2)CH3)I2* → Al(CH3CH(CH2)CH3)I* + I*", "abbreviations": {"CH3CH(CH2)CH3": "isobutyl, C4H9"}, "face": "θ-CuAl₂(101)", "about": "Part of a network of reactions for the thermal atomic layer deposition of CuAl2 on itself. The slab was cut from the crystal at rev-vdW-DF2's lattice (a = 6.044, c = 4.870 Å), and is 6.3 Å thick, with its lowest 42% of atoms held and Al and Cu outermost. In rev-vdW-DF2 its surface energy is 20% above that of the lowest face that was tried, (001), at chemical potentials midway between those of the film's equilibria with its two neighbouring solids. In rev-vdW-DF2's tests of this slab with Cl, CO and an adatom, a finer k-mesh than the energies' moved an energy of adsorption by up to 0.03 eV (2.5%), a wider cell (where the site was the same) by 0.01 eV (1.1%), and more held layers by 0.11 eV (10.4%), where the percentages are of those energies' mean size. By rev-vdW-DF2's static energies this ending would take up more Al even at the film's Al-poor limit, so a lone fragment here binds to a face that would probably be partly covered. The film is taken to be this form of the crystal, though it may grow in another, or be amorphous.", "method": "Plane-wave PAW DFT in our DFT code. rev-vdW-DF2 made the structures and vibrations, from starts that learned potentials proposed, and r²SCAN+rVV10, optB88-vdW and RPBE are single points on those structures. optB88-vdW is close kin to rev-vdW-DF2, so their agreement shows little, and RPBE has no dispersion, so it binds large fragments too weakly. A star marks what is adsorbed. Each fragment is alone in its cell on a clean face, where a film that grows is crowded and rough. Energies are electronic, with no zero-point energy unless they say so. The slab is Al48Cu24, with its lowest 30 atoms held, in a cell of 1.41 nm² by 25 Å, with a dipole correction. Its k-mesh is 2×2 shifted for structures and 3×3 shifted for energies, which are extrapolated from a Gaussian smearing of 0.2 eV. Each energy had a search for lower electronic states. rev-vdW-DF2's also tested for a magnet, and the other methods have spin only where it found one. Wavenumbers are with the slab held still, so by the reduced mass the stretch of a bond to one of its atoms is too low, by up to about half where that atom is much the lighter. Reactants and products are each at their lowest found, and apart, from runs that aren't among those timed here. Free molecules and solids were relaxed in rev-vdW-DF2 too, in cells and meshes of their own, and each method has one cutoff for them and the slab. Atoms count as bonded within 1.22 times the sum of their covalent radii plus 0.1 Å, and hollows of different stacking aren't told apart.", "search": "The learned potential PET-MAD began 18 scans and 40 guesses with the bonds half made, and refined the lowest, which it also tried at 24 other places. Another learned potential climbed from 32 copies of the lowest tops. DFT tried 4 of the lowest paths, and a lower one may exist. Moves between sites and conformers are taken to be faster than the step. One calculator jumped between all these structures, which is the likely cause of any warning on its trajectory's energy.", "known_errors": ["Against 15 barriers of small molecules on Ru, Rh, Ir and NiAl, derived from measurements (three are those of functionals that match molecular beams, one of them RPBE), the mean absolute error was 0.41 eV (46% of the mean size) in rev-vdW-DF2, 0.50 (55%) in r²SCAN+rVV10, 0.35 (39%) in optB88-vdW and 0.16 (18%) in RPBE. On average rev-vdW-DF2 put the 7 from the gas 0.56 eV (77%) too low, the 5 splittings on the surface 0.29 eV (31%) too low and the 3 recombinations 0.28 eV (22%) too high. In rev-vdW-DF2, 29 differences between them of over 0.2 eV (0.87 on average) were 58% off, and 86% had the right sign. So rev-vdW-DF2 missed our pass mark (0.2 eV and 25%, with differences under 50% off and 85% right in sign). RPBE met it. Trends between faces are barely tested. No measured case had a halogen, a precursor or a large ligand, or was on Mo or a silicide.", "In all 26 whole reactions that were checked against tabulated enthalpies (of metal halides, carbonyls and RuO₄), all four methods put the way from the gaseous precursor to the film too far uphill, by a mean 1.6 to 1.9 eV a molecule (47% to 57% of the mean size). Their spread doesn't show this error, and how it's shared among the steps is unknown.", "A random 162 steps were searched again on PET-MAD alone, about three times as hard and from another seed. In rev-vdW-DF2 its top was over 0.1 eV lower (about 14% of a typical barrier) in 24, and that much higher in 11. Only 10 of the lower ones were converged saddles that lead to the products, and those were at most 0.5 eV lower.", "As a test of the program alone, VASP made r²SCAN+rVV10 single points on the same structures for 1099 steps of smaller fragments without spin. Its barriers differed from our DFT code's by a mean 0.004 eV (0.6% of their mean size), and by at most 0.03."], "outcome": "The top is a saddle that was converged on DFT's forces, with a negative curvature along its mode. DFT relaxations from its two sides gave the structures before and after it. Those could stop at 0.05 eV/Å, so either may be a shelf and no true minimum.", "top_above_the_reactants_eV": {"rev-vdW-DF2": 0.01, "r²SCAN+rVV10": 0.0, "optB88-vdW": 0.01, "RPBE": 0.01, "range": "0.01 eV, of values near zero (0.01 eV without RPBE)"}, "top_above_the_free_molecule_eV": {"rev-vdW-DF2": -1.92, "r²SCAN+rVV10": -2.17, "optB88-vdW": -1.98, "RPBE": -0.65, "range": "1.52 eV, 90% of their mean size (0.25 eV without RPBE)", "signs": "agree"}, "reaction_energy_eV": {"rev-vdW-DF2": -0.06, "r²SCAN+rVV10": -0.09, "optB88-vdW": -0.04, "RPBE": -0.15, "range": "0.11 eV, of values near zero (0.05 eV without RPBE)", "signs": "agree"}, "rates": {"about": "By transition-state theory, at kT/h over the highest in free energy of the top and the two sides, with no tunnelling, diffusion or count of equivalent paths. Where two fragments meet, a constant is per site, and is to be multiplied by both coverages. The adsorbate's atoms vibrate harmonically on a rigid slab, with imaginary modes and those under 50 cm⁻¹ raised to that, which understates the entropy of what is loosely bound.", "°C": [200, 300, 400], "forward": {"rev-vdW-DF2_zero_point_change_to_the_top_eV": 0.0, "rev-vdW-DF2_prefactor_over_the_top_at_300_°C_per_s": "2.1e+12", "log10_rate_constant_per_s": {"rev-vdW-DF2": [12.2, 12.3, 12.3], "r²SCAN+rVV10": [12.3, 12.3, 12.3], "optB88-vdW": [12.3, 12.3, 12.3], "RPBE": [12.3, 12.3, 12.3], "range": [0.1, 0.0, 0.0], "range_without_RPBE": [0.1, 0.0, 0.0]}}, "backward": {"rev-vdW-DF2_zero_point_change_to_the_top_eV": 0.0, "rev-vdW-DF2_prefactor_over_the_top_at_300_°C_per_s": "1.6e+12", "log10_rate_constant_per_s": {"rev-vdW-DF2": [11.5, 11.6, 11.7], "r²SCAN+rVV10": [11.2, 11.4, 11.5], "optB88-vdW": [11.7, 11.8, 11.8], "RPBE": [10.6, 10.8, 11.1], "range": [1.1, 1.0, 0.7], "range_without_RPBE": [0.5, 0.4, 0.3]}}, "from_the_gas": {"about": "Of an ideal gas that is trapped at every collision, and then either leaves or takes this step, on 15 sites a nm².", "collisions_per_site_and_s_at_10_Pa": [4400.0, 4000.0, 3700.0], "log10_chance_per_collision": {"rev-vdW-DF2": [0.0, 0.0, 0.0], "r²SCAN+rVV10": [0.0, 0.0, 0.0], "optB88-vdW": [0.0, 0.0, 0.0], "RPBE": [-0.1, -0.5, -1.1], "range": [0.1, 0.5, 1.1], "range_without_RPBE": [0.0, 0.0, 0.0]}}}, "in_rev-vdW-DF2": {"apart": {"Al(CH3CH(CH2)CH3)I2*": "Al to 1 Cu; I to 1 Al (×2)", "Al(CH3CH(CH2)CH3)I*": "Al to 1 Al and 1 Cu; I to 1 Al", "I*": "I to 1 Al and 1 Cu"}, "along_the_path": {"before": {"eV_against_the_top_on_the_structures_mesh": -0.01, "parting_Al1–I15_Å": 2.89, "bonded": "Al to 1 Cu; I to 1 Al (×2)"}, "top": {"eV_against_the_top_on_the_structures_mesh": 0.0, "parting_Al1–I15_Å": 3.18, "bonded": "Al to 1 Cu; I to 1 Al (×2)"}, "after": {"eV_against_the_top_on_the_structures_mesh": -0.1, "parting_Al1–I15_Å": 4.25, "bonded": "Al to 1 Al and 1 Cu; I to 1 Al and 1 Cu; I to 1 Al"}}, "at_the_top": {"bonds_to_the_slab_Å": {"Al1–Cu(s)": [2.35], "I15–Al(s)": [2.65], "I16–Al(s)": [3.05]}, "own_bonds_Å": {"Al1–C2": 1.98, "C2–C5": 1.54, "C5–C7": 1.53, "C5–C11": 1.53, "Al1–I15": 3.18, "Al1–I16": 2.68}, "bader_charge_e": -0.22, "bader_charges_e": {"Al1": 1.83, "C2": -0.67, "C5": 0.08, "C7": 0.03, "C11": 0.02, "I15": -0.66, "I16": -0.69}, "work_function_eV": {"clean": 4.6, "with_it": 4.52}, "d_band_centre_of_the_bonded_atoms_when_clean_eV": -3.3, "largest_move_of_a_slab_atom_Å": 0.22, "wavenumbers_cm-1": "33i 19 21 31 36 55 56 66 81 108 117 140 186 244 269 273 341 377 417 609 646 803 894 929 939 989 1040 1131 1154 1176 1299 1302 1345 1362 1381 1424 1435 1446 1449 2814 2891 2917 2927 2953 2978 2988 2992 2998", "structure_Å": "Al1 0.00 0.00 1.94; C2 0.49 1.13 3.48; H3 -0.47 1.65 3.72; H4 0.74 0.52 4.37; C5 1.59 2.17 3.21; H6 1.43 2.60 2.20; C7 1.53 3.33 4.20; H8 2.31 4.08 3.98; H9 0.55 3.83 4.17; H10 1.69 2.97 5.23; C11 2.98 1.52 3.22; H12 3.07 0.73 2.46; H13 3.17 1.05 4.20; H14 3.77 2.26 3.03; I15 2.01 -2.43 2.38; I16 -2.28 -1.27 2.55; Cu(s) 0.29 0.23 -0.37; Al(s) 1.91 -1.53 -0.12; Al(s) -3.95 -1.43 0.00"}}, "notes": ["No barrier was sought between the gas and its adsorbed state."], "run_times": ["a search for a fragment's poses with the learned potential PET-MAD (88 atoms): 803 s on 16 vCPUs (Intel Xeon).", "a search for a step's saddles with the learned potential PET-MAD (88 atoms): 549 s on 16 vCPUs (AMD EPYC).", "rev-vdW-DF2 search for a saddle and its ends in our DFT code, with the learned potential PET-MAD choosing the steps, 2 runs (88 atoms): 476 to 687 s each on 16 vCPUs (AMD EPYC, Intel Xeon).", "rev-vdW-DF2 relaxation of a slab in our DFT code (72 atoms): 53 s on 16 vCPUs (Intel Xeon).", "rev-vdW-DF2 single point on a slab in our DFT code, with a search for lower electronic states, 3 runs (72 to 88 atoms): 18 to 507 s each on 16 vCPUs (AMD EPYC, Intel Xeon).", "r²SCAN+rVV10 single point on a slab in our DFT code, with a search for lower electronic states, 2 runs (72 to 88 atoms): 162 to 322 s each on 16 vCPUs (AMD EPYC, Intel Xeon).", "optB88-vdW single point on a slab in our DFT code, with a search for lower electronic states, 2 runs (72 to 88 atoms): 32 to 71 s each on 16 vCPUs (AMD EPYC, Intel Xeon).", "RPBE single point on a slab in our DFT code, with a search for lower electronic states, 2 runs (72 to 88 atoms): 27 to 93 s each on 16 vCPUs (AMD EPYC).", "searches for saddles and their ends with a learned potential, and not DFT (88 atoms): 21 s on one shared H100.", "rev-vdW-DF2 force constants of an adsorbate by finite differences in our DFT code, 3 runs (88 atoms): 508 to 753 s each on 16 vCPUs (AMD EPYC, Intel Xeon)."]}